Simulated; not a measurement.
{"fragment": "CH3", "formula": "CH3", "covered_by": "PF3*, 2 in the cell, or 1.7 a nm²", "face": "NiSi₂(111)", "about": "Part of a network of reactions for the thermal atomic layer deposition of NiSi2 on itself. The slab was cut from the crystal at rev-vdW-DF2's lattice (a = 5.437 Å), and is 10.9 Å thick, with its lowest 50% of atoms held and Si outermost. In rev-vdW-DF2 it had the lowest surface energy of 18 endings of 9 low-index faces that aren't polar, each in its smallest cell, at chemical potentials midway between those of the film's equilibria with its two neighbouring solids. In rev-vdW-DF2's tests of this slab with Cl, CO and an adatom, a finer k-mesh than the energies' moved an energy of adsorption by up to 0.02 eV (2.5%), a wider cell (where the site was the same) by 0.009 eV (1.1%), and more held layers by 0.01 eV (1.2%), where the percentages are of those energies' mean size.", "method": "Plane-wave PAW DFT in our DFT code. rev-vdW-DF2 made the structures and vibrations, from starts that learned potentials proposed, and r²SCAN+rVV10, optB88-vdW and RPBE are single points on those structures. optB88-vdW is close kin to rev-vdW-DF2, so their agreement shows little. RPBE has no dispersion, so it binds large fragments too weakly, to the slab and to each other. A star marks what is adsorbed. Energies are electronic, with no zero-point energy unless they say so. PET-MAD ran with D3 dispersion. The slab is Ni36Si72, with its lowest 54 atoms held, in a cell of 1.15 nm² by 27.5 Å, with a dipole correction. Its k-mesh is 2×2 shifted for structures and 3×3 shifted for energies, which are extrapolated from a Gaussian smearing of 0.2 eV. Each energy had a search for lower electronic states. rev-vdW-DF2's also tested for a magnet, and the other methods have spin only where it found one. In a bond or a structure the slab's atoms are marked (s) and the layer's (l), and z is from the slab's highest atom under the layer alone. Atoms count as bonded within 1.22 times the sum of their covalent radii plus 0.1 Å, and hollows of different stacking aren't told apart. Wavenumbers are with the slab held still, so by the reduced mass the stretch of a bond to one of its atoms is too low, by up to about half where that atom is much the lighter. The layer is held still too, so the stretch of a heavy atom's bond to one of its light atoms can be several times too low. The layer's copies are spectators, and whatever the equation names is added to them. Every structure has that same count, which stay whole on the slab but are arranged anew, and its energy is taken against the layer alone, as its own search arranged it, which needn't be the lowest way. What is added can squeeze the spectators into the rest of a small cell, which can cost more than on a wide face at this coverage. Only a metal atom that is added, bare or in a complex, may bond to spectators, and not if one of its ligands is their like. Any other bond to one counts as another species, and so as another step. Whether such a layer would form, or last at a process's temperature, isn't tested here.", "the_layer_alone_in_rev-vdW-DF2": {"copies_by_their_bonds": {"P to 1 Si": 2}}, "known_errors": ["Against 9 binding energies of H, O and small molecules on Ru, Rh and Ir, derived from measurements, the mean absolute error was 0.33 eV (29% of the mean size) in rev-vdW-DF2, 0.49 (43%) in r²SCAN+rVV10, 0.33 (29%) in optB88-vdW and 0.29 (25%) in RPBE. In rev-vdW-DF2, all of them were too strong. RPBE's error is mostly that of NH₃ and two alkanes, which it binds too weakly or not at all. In rev-vdW-DF2, 7 differences between them of over 0.2 eV (0.61 on average) were 25% off, and 100% had the right sign. So rev-vdW-DF2 missed our pass mark (0.2 eV and 25%, with differences under 50% off and 85% right in sign). Trends between faces are barely tested. No measured case had a halogen, a precursor or a large ligand, or was on Mo or a compound.", "That check is of clean faces. Among spectators only two values were checked, water's binding among O on Ru and CO's barrier to burning among O on Rh (with 0.44 of a layer, against the measured 0.5), and the mean absolute error was 0.18 eV (20% of the mean size) in rev-vdW-DF2, 0.33 (37%) in r²SCAN+rVV10, 0.18 (21%) in optB88-vdW and 0.27 (30%) in RPBE. These are too few for a pass.", "A lower arrangement may exist. A fragment that is no step's reactant has seldom had such a start.", "Of 161 random states and tops on covered faces, a search twice as long from another seed found one lower by over 0.1 eV for 29 (18%), by 1.12 eV at most, and only a higher one for 25. It found one for 1 of the 2 that had none.", "In 14 random cases with no spin in the narrower cells, VASP's r²SCAN+rVV10 gave the saddles' heights over their two ends within 0.008 eV of this program's on average (1.0% of their mean size), and 0.04 eV at worst."], "search": "The learned potential PET-MAD relaxed 65 starts, and then 32 changes to the lowest. Some were set aside, as it bonded to a spectator (2 starts). Another learned potential relaxed the lowest again. DFT relaxed 4 of the proposed structures.", "reaction": "CH3(g) → CH3*", "its_energy_eV": {"covered": {"rev-vdW-DF2": -2.76, "r²SCAN+rVV10": -2.71, "optB88-vdW": -2.75, "RPBE": -2.37, "range": "0.39 eV, 15% of their mean size (0.05 eV without RPBE)", "signs": "agree"}, "clean": {"rev-vdW-DF2": -2.7, "r²SCAN+rVV10": -2.71, "optB88-vdW": -2.69, "RPBE": -2.29}}, "rise_from_the_clean_face_eV": {"rev-vdW-DF2": -0.05, "r²SCAN+rVV10": -0.01, "optB88-vdW": -0.07, "RPBE": -0.08, "range": "0.07 eV, of values near zero (0.06 eV without RPBE)", "signs": "too near zero to tell"}, "in_rev-vdW-DF2": {"bonded": "C to 1 Si", "bonded_on_the_clean_face": "C to 1 Si", "bonds_to_the_slab_Å": {"C1–Si(s)": [1.89]}, "own_bonds_Å": {"C1–H2": 1.1, "C1–H3": 1.1, "C1–H4": 1.1}, "bader_charge_e": -0.62, "bader_charges_e": {"C1": -0.69, "H2": 0.02, "H3": 0.02, "H4": 0.02}, "work_function_eV": {"the_layer_alone": 4.33, "with_it": 4.29}, "to_the_nearest_spectators_Å": ["C1–F(l) 5.34", "H4–P(l) 5.61"], "structure_Å": "C1 0.00 0.00 1.89; H2 0.00 1.04 2.26; H3 -0.90 -0.52 2.27; H4 0.90 -0.52 2.26; Si(s) 0.00 0.00 0.00; F(l) 4.51 2.61 3.03; P(l) 5.76 -3.32 2.22"}, "doubts": ["Some of these results are doubtful; see the notes after them."], "notes_on_the_results": {"doubts": ["In rev-vdW-DF2 2 of 4 starts of CH3* didn't stay as they were. The lowest of those bonded to a spectator, or changed or pushed off one, 0.41 eV below the given state, which may be short-lived."]}, "run_times": ["a search for a fragment's layers with the learned potential PET-MAD (144 atoms): 3,262 s on 16 vCPUs (AMD EPYC).", "anneals by molecular dynamics, and relaxations with a learned potential, and not DFT (116 atoms): 118 s on one shared H100.", "relaxations with a learned potential, and not DFT, 2 runs (116 to 120 atoms): 1 to 2 s each on one shared H100.", "rev-vdW-DF2 relaxation of a slab in our DFT code, 8 runs (116 to 120 atoms): 62 to 352 s each on 16 vCPUs (AMD EPYC, Intel Xeon).", "rev-vdW-DF2 single point on a slab in our DFT code, with a search for lower electronic states, 3 runs (116 to 120 atoms): 38 to 408 s each on 16 vCPUs (AMD EPYC).", "a search for a fragment's poses with the learned potential PET-MAD (112 atoms): 202 s on 16 vCPUs (AMD EPYC).", "a search for a fragment's poses among spectators with the learned potential PET-MAD (120 atoms): 556 s on 16 vCPUs (Intel Xeon).", "r²SCAN+rVV10 single point on a slab in our DFT code, with a search for lower electronic states, 2 runs (116 to 120 atoms): 237 to 416 s each on 16 vCPUs (AMD EPYC, Intel Xeon).", "optB88-vdW single point on a slab in our DFT code, with a search for lower electronic states, 2 runs (116 to 120 atoms): 80 to 187 s each on 16 vCPUs (AMD EPYC, Intel Xeon).", "RPBE single point on a slab in our DFT code, with a search for lower electronic states, 2 runs (116 to 120 atoms): 62 to 201 s each on 16 vCPUs (AMD EPYC, Intel Xeon).", "rev-vdW-DF2 force constants of an adsorbate by finite differences in our DFT code (120 atoms): 1,268 s on 16 vCPUs (Intel Xeon)."]}